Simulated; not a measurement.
{"formula": "Cd2SiO4", "space_group": "Fddd", "property": "the elastic constants, and the bulk, shear and Young's moduli", "method": {"name": "small strains, starting from the crystal as relaxed in PBE", "program": "our DFT code", "run_in": "PBE", "as_run": ["Our DFT code strained the relaxed crystal, in PBE."], "by_quantity": ["bulk modulus: PBE, Hill's mean"], "in_general": "The cell is strained slightly along each independent direction, its atoms are relaxed, and the elastic constants are read from the stresses, in the ground state's own method and magnetic order. The moduli are Hill's means for a dense polycrystal at 0 K. They say how a perfect crystal gives at first, and nothing of when it yields or breaks. Our DFT code, VASP or ABINIT gives the forces and stresses, and our own scripts fit the constants to them. Outside our DFT code they also relax the atoms, and they correct VASP's stress for its cutoff."}, "notes": ["Our DFT code strained the relaxed crystal, in PBE."], "values": {"bulk_modulus_in_GPa": 109, "shear_modulus_in_GPa": 39, "Young's_modulus_in_GPa": 104}, "structure": {"origin_choice": 2, "cell": {"a": 6.106, "b": 10.017, "c": 11.934}, "sites": [["Cd", "16f", 0.125, 0.4385, 0.125], ["Si", "8a", 0.125, 0.125, 0.125], ["O", "32h", 0.0296, 0.2718, 0.4492]], "relaxed_in": "PBE", "starting_structure": "a calculated one from the Materials Project"}, "notes_on_the_results": {"notes": ["Elastic constants in GPa (atoms relaxed under strains of about 1%, x along a and y in the plane of a and b): C₁₁ = 158, C₁₂ = 53.9, C₁₃ = 120, C₂₂ = 140, C₂₃ = 75.8, C₃₃ = 248, C₄₄ = 22.5, C₅₅ = 49.2, C₆₆ = 35.3.", "A polycrystal, by Hill's mean: bulk modulus 109 GPa, shear modulus 38.6 GPa, Young's modulus 104 GPa, Poisson's ratio 0.34."]}, "run_times": {"this_calculation": ["Our DFT code, PBE relaxation in a fixed cell for the elastic constants, 6 runs (14 atoms, 5×5×5 k-mesh): from 7 s (5 steps) to 22 s (4 steps) on 16 vCPUs, summing to 65 s.", "Our DFT code, PBE relaxation in a fixed cell for the elastic constants (14 atoms, 5×5×5 k-mesh, 2 steps): 7 s on 4 vCPUs (Intel Xeon).", "Together these used 18 vCPU-minutes."]}}